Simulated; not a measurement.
{"property": "core-level binding energies and their shifts (XPS)", "surface": "bare W(110)", "species": "AcOH (acetic acid), after a reaction on the surface. It is split into C2H4O (bonded to the surface's W) and O (bonded to the surface's W). Within the adsorbate 1 C–O bond opened.", "structure_from": "r²SCAN+rVV10 in our DFT code relaxed it, after a search with a learned potential. That search was for the whole adsorbate and met this product on the way, so other products may lie lower, and the barrier to it wasn't calculated. In that functional it lies at -3.25 eV from the clean slab and the free adsorbate.", "series": ["Core levels of the products of the adsorption of the carboxylic acids, RCOOH, on bare W(110), changing the group R", "Core levels of the products of the adsorption of AcOH on the close-packed faces of bare metals, changing the metal", "Core levels of the products of the adsorption of AcOH on the metals, nitrides and oxides that meet in selective deposition, changing the surface"], "slab": "The slab was cut from the bulk crystal, with 4 atomic layers. The lowest 2 are held at the bulk's places. Here its cell has 64 W, 2 C, 2 O and 4 H in all, on 1.13 nm², which makes 0.88 of the added species per nm².", "definition": "A binding energy is the energy that takes one electron out of that atom's core shell, with the other electrons relaxed and the nuclei held, as in the main line of an X-ray photoelectron spectrum (XPS). It counts from the Fermi level. For a shift from a gas, the clean face's work function is added. A shift is this line less the other, so that a positive one is a higher binding energy. Its initial-state part is the change in the depth of the shell's Kohn–Sham level without a hole, and its final-state part is the rest, which is negative where the hole is better screened. Satellites, multiplets and vibrations are left out.", "method": "Plane-wave PAW DFT in VASP 6.6.1, in r²SCAN, RPBE and PBEsol, all on that one structure, with a cutoff of 450 eV, real-space projectors, Gaussian smearing of 0.15 eV, a Γ-centred 3×3 mesh, and the Coulomb kernel cut off across the vacuum. The PAW files are W_sv_GW, C, O and H. Each energy is the difference of two self-consistent total energies, with and without the hole (ΔSCF). The hole is spherical and has no spin, and the rest of the core is frozen. The runs have no spin. The electron goes to the Fermi level. Our own classical correction, for a charge and its mirror image with the calculated dipole, takes out the repulsion of the hole's periodic images. Charges are Bader's, from critic2, and count the hole's own. They're only a rough guide to a shift, since a hole makes its atom's basin swell, and the border between two atoms of one element moves easily. So a species' gain of Bader electrons overstates what the hole draws from the slab, most of all where its atom is bonded to the surface. A bond here is a distance within about 0.4 Å of the sum of two covalent radii.", "scale": "The calculation gives only differences, so each functional is made to match one measured line of each element, which no shift depends on: O 1s at 539.9 eV in H2O gas (as given by Ozaki et al., 2016); C 1s at 290.84 eV in CH4 gas (as given by Wang and Chong, 2025); W 4f7/2 at 31.4 eV from the Fermi level in tungsten (as given by the X-Ray Data Booklet).", "known_errors": "Our lab check was on faces of metals, clean and with atoms or small molecules. r²SCAN missed 19 measured shifts of the substrate's own top atoms by 0.07 eV on average, or 20% of their mean size (RPBE by 0.06 eV and PBEsol by 0.06 eV), and by 0.1 at most, and had the right sign in 15 of the 15 of 0.2 eV or more. It missed 34 binding energies by 0.20 eV on average, or 0.05% (RPBE by 0.26 eV and PBEsol by 0.27 eV), and by 0.7 at most. In a change of those from one species or surface to another it missed by 0.29 eV, or 23% of the changes' mean size. That met our own marks. It had no case like this one, with such a species on this sort of substrate, so these values' errors may be larger. On the molecules by which we chose the PAW files, r²SCAN's shifts differed on average from those of all-electron PySCF, whose whole core relaxes, by 0.03 eV for O (2%; 8 molecules; 0.05 eV in the final-state part alone), 0.05 eV for C (1%; 10 molecules; 0.03 eV in the final-state part alone) and 0.07 eV for W (1%; 4 molecules; 0.03 eV in the final-state part alone). In tests on Al, Cu or Ru, a line moved by 0.02 eV on average and 0.07 at most with the holes twice as far apart, at the same coverage (6 holes, in PBEsol); by 0.01 eV on average and 0.02 at most with a finer k-mesh (6 holes, in PBEsol); by 0.04 eV on average and 0.14 at most with a cutoff of 600 eV and exact projectors (6 holes, in r²SCAN). At the top of a tall species the holes' distance moved one by 0.11 eV. No thicker slab of a metal was tested. No shift of a surface species from a free molecule was checked against measurements, and such a one also has the error of the face's vacuum level. The lines are for this coverage, and include the field of the species in the other cells. In three PBEsol tests outside metals, a quarter of the coverage moved a line by 0.14 to 0.37 eV, or 14 to 27% of the species' change to the vacuum level. A line also depends on its structure: bonds 0.02 Å shorter moved one molecule's Hf 4f by 0.22 eV.", "substrate": {"about": "Its own lines are of a hole in a supercell of 64 atoms of the bulk crystal, at the slab's calculated lattice. The scales' crystals have lattices of their own, so even a pure metal's line can differ a little from the one that sets its scale.", "binding_energy_eV": {"W 4f7/2": {"r²SCAN": 31.39, "RPBE": 31.39, "PBEsol": 31.39}}, "clean_face's_work_function_eV": {"r²SCAN": 4.92, "RPBE": 4.68, "PBEsol": 4.92}, "work_function_with_the_species_in_r²SCAN_eV": 4.28}, "lines": [{"line": "O 1s", "atom": "O1", "which_is": "O, bonded to 3 W of the surface", "atoms_like_it_with_itself": 1, "bond_lengths_ang": {"surface W": [2.0, 2.04, 2.12]}, "height_over_the_clean_face's_outermost_heavy_atom_ang": 1.2, "binding_energy_eV": {"r²SCAN": 530.46, "RPBE": 530.55, "PBEsol": 530.76}, "shifts": [{"from": "free AcOH's O bonded to C", "eV": {"r²SCAN": -2.81, "RPBE": -2.86, "PBEsol": -2.59}, "initial-state_part_in_r²SCAN_eV": 1.72, "final-state_part_in_r²SCAN_eV": -4.53}], "in_r²SCAN": {"bader_charge_without_and_with_the_hole_e": [-1.15, -0.78], "species'_gain_of_bader_electrons_with_the_hole": 0.67, "correction_for_the_hole's_images_already_included_eV": 0.0}}, {"line": "C 1s", "atom": "C2", "which_is": "C in C2H4O, bonded to O and C, and to 3 W of the surface", "atoms_like_it_with_itself": 1, "bond_lengths_ang": {"O": [1.5], "C": [1.5], "surface W": [2.1, 2.31, 2.44]}, "height_over_the_clean_face's_outermost_heavy_atom_ang": 1.6, "binding_energy_eV": {"r²SCAN": 284.75, "RPBE": 284.81, "PBEsol": 285.0}, "shifts": [{"from": "free AcOH's C bonded to 2 O and C", "eV": {"r²SCAN": -5.59, "RPBE": -5.48, "PBEsol": -5.25}, "initial-state_part_in_r²SCAN_eV": -0.88, "final-state_part_in_r²SCAN_eV": -4.71}], "in_r²SCAN": {"bader_charge_without_and_with_the_hole_e": [-0.26, -0.79], "species'_gain_of_bader_electrons_with_the_hole": 0.9, "correction_for_the_hole's_images_already_included_eV": 0.0}}, {"line": "O 1s", "atom": "O3", "which_is": "O in C2H4O, bonded to H and C, and to W of the surface", "atoms_like_it_with_itself": 1, "bond_lengths_ang": {"H": [0.97], "C": [1.5], "surface W": [2.16]}, "height_over_the_clean_face's_outermost_heavy_atom_ang": 2.2, "binding_energy_eV": {"r²SCAN": 532.85, "RPBE": 532.85, "PBEsol": 532.95}, "shifts": [{"from": "free AcOH's O bonded to H and C", "eV": {"r²SCAN": -2.37, "RPBE": -2.48, "PBEsol": -2.28}, "initial-state_part_in_r²SCAN_eV": 1.44, "final-state_part_in_r²SCAN_eV": -3.81}], "in_r²SCAN": {"bader_charge_without_and_with_the_hole_e": [-1.18, -0.83], "species'_gain_of_bader_electrons_with_the_hole": 0.69, "correction_for_the_hole's_images_already_included_eV": -0.01}}, {"line": "C 1s", "atom": "C4", "which_is": "C in C2H4O, bonded to 3 H and C, and to W of the surface", "atoms_like_it_with_itself": 1, "bond_lengths_ang": {"H": [1.09, 1.09, 1.16], "C": [1.5], "surface W": [2.51]}, "height_over_the_clean_face's_outermost_heavy_atom_ang": 2.5, "binding_energy_eV": {"r²SCAN": 284.85, "RPBE": 284.87, "PBEsol": 284.87}, "shifts": [{"from": "free AcOH's C bonded to 3 H and C", "eV": {"r²SCAN": -1.81, "RPBE": -1.94, "PBEsol": -1.77}, "initial-state_part_in_r²SCAN_eV": 1.35, "final-state_part_in_r²SCAN_eV": -3.16}], "in_r²SCAN": {"bader_charge_without_and_with_the_hole_e": [-0.1, -1.12], "species'_gain_of_bader_electrons_with_the_hole": 0.63, "correction_for_the_hole's_images_already_included_eV": -0.02}}, {"line": "W 4f7/2", "atom": "W5", "which_is": "surface W bonded to H and 10 W, and to 2 C of the species", "atoms_like_it_with_itself": 1, "bond_lengths_ang": {"H": [2.03], "W": "2.68 to 3.22", "species C": [2.31, 2.51]}, "height_over_the_clean_face's_outermost_heavy_atom_ang": 0.1, "binding_energy_eV": {"r²SCAN": 31.25, "RPBE": 31.26, "PBEsol": 31.27}, "shifts": [{"from": "the substrate's own line", "eV": {"r²SCAN": -0.14, "RPBE": -0.13, "PBEsol": -0.12}, "initial-state_part_in_r²SCAN_eV": 0.02, "final-state_part_in_r²SCAN_eV": -0.16}], "in_r²SCAN": {"bader_charge_without_and_with_the_hole_e": [0.24, -0.33], "correction_for_the_hole's_images_already_included_eV": 0.0}}, {"line": "W 4f7/2", "atom": "W6", "which_is": "surface W bonded to 10 W, and to C and O of the species", "atoms_like_it_with_itself": 2, "bond_lengths_ang": {"W": "2.71 to 3.23", "species C": [2.1], "species O": [2.12]}, "height_over_the_clean_face's_outermost_heavy_atom_ang": 0.2, "binding_energy_eV": {"r²SCAN": 31.42, "RPBE": 31.41, "PBEsol": 31.4}, "shifts": [{"from": "the substrate's own line", "eV": {"r²SCAN": 0.03, "RPBE": 0.02, "PBEsol": 0.01}, "initial-state_part_in_r²SCAN_eV": 0.15, "final-state_part_in_r²SCAN_eV": -0.12}], "in_r²SCAN": {"bader_charge_without_and_with_the_hole_e": [0.62, 0.05], "range_of_the_like_atoms'_initial-state_shifts_from_this_one_eV": [0.0, 0.09], "correction_for_the_hole's_images_already_included_eV": 0.0}}, {"line": "W 4f7/2", "atom": "W7", "which_is": "surface W bonded to 10 W, and to O of the species", "atoms_like_it_with_itself": 2, "bond_lengths_ang": {"W": "2.67 to 3.18", "species O": [2.0]}, "height_over_the_clean_face's_outermost_heavy_atom_ang": 0.0, "binding_energy_eV": {"r²SCAN": 31.31, "RPBE": 31.3, "PBEsol": 31.3}, "shifts": [{"from": "the substrate's own line", "eV": {"r²SCAN": -0.08, "RPBE": -0.1, "PBEsol": -0.09}, "initial-state_part_in_r²SCAN_eV": 0.04, "final-state_part_in_r²SCAN_eV": -0.12}], "in_r²SCAN": {"bader_charge_without_and_with_the_hole_e": [0.33, -0.23], "range_of_the_like_atoms'_initial-state_shifts_from_this_one_eV": [0.0, 0.21], "correction_for_the_hole's_images_already_included_eV": 0.0}}], "agreement_of_the_functionals": {"shifts_whose_sign_they_agree_on": 5, "shifts_whose_sign_they_disagree_on": 0, "other_shifts_within_0.1_eV_of_zero_in_one_or_more": 2, "their_mean_span": "0.15 eV, or 8% of the shifts' mean size"}, "clean_face's_top_atoms'_binding_energies_in_r²SCAN_eV": ["W bonded to 10 W, 0.0 Å deep: 31.16", "W bonded to 14 W, 2.2 Å deep: 31.40"], "structure": {"about": "In Å, with z along the outward normal. The atoms with lines are numbered, and the rest of the species and the slab's nearest atoms follow.", "cell_ang": [[10.951, 0.0, 0.0], [-3.65, 10.325, 0.0], [0.0, 0.0, 20.0]], "atoms": ["O1 0.00 0.00 0.00", "C2 0.87 -2.57 0.37", "O3 0.62 -3.94 0.93", "C4 1.84 -1.86 1.28", "W5 2.46 -1.87 -1.16", "W6 -0.40 -1.77 -1.09", "W7 -1.35 0.82 -1.23", "H 1.40 -0.97 1.72", "H 2.81 -1.45 0.79", "H 2.23 -2.54 2.03", "H -0.29 -3.94 1.25", "W 1.45 0.78 -1.20", "W 0.57 -4.42 -1.18", "W -2.19 3.35 -1.26", "W 5.13 -1.81 -1.24", "W -4.03 0.77 -1.25", "W -2.19 -0.52 -3.40", "W -0.37 2.06 -3.41", "W 3.33 -4.42 -1.26", "W -3.11 -1.81 -1.24", "W 1.44 -3.09 -3.38", "W 3.28 -0.51 -3.40", "W 0.55 -0.52 -3.38", "W -1.27 -3.10 -3.40", "W -3.12 2.07 -3.42", "W 4.19 -3.09 -3.40", "W 4.18 0.77 -1.25", "W 0.54 3.37 -1.26", "W -2.20 -4.38 -1.27"]}, "run_times": ["the ground state of a slab in VASP, in PBEsol and then RPBE and then r²SCAN (72 atoms): 2,484 s on 16 vCPUs (AMD EPYC).", "a core hole of a slab in VASP, in PBEsol and then RPBE and then r²SCAN, 7 runs (72 atoms): 3,270 to 15,598 s each on 16 vCPUs (AMD EPYC)."]}